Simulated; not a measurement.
{"formula": "PmSeCl", "space_group": "P2_1/m", "property": "band gap", "method": {"name": "HSE06, without phonons or spin–orbit coupling", "program": "our DFT code", "known_error": "In our tests on six semiconductors with 4f electrons in the core, HSE06's gap was narrower than the measured one, mostly an edge of absorption, by 0.35 eV on average and by up to 0.6."}, "notes": ["HSE06's band edges were sought on its k-mesh, at points where the ground state's bands lie at or near their edges, and where its own levels pointed to a narrower gap. So a place that symmetry doesn't fix is usually taken from those bands, and is only rough.", "Real 4f levels can lie within the gap, and absorb light below it.", "Coordinates of k are in the reciprocal axes of the conventional cell.", "The remaining notes are on the crystal's structure and ground state.", "Pm is calculated as trivalent, with its 4f electrons held in the core, so their moment and levels are left out. Its PAW file is pslibrary's, regenerated with an added f projector that was set by agreement with VASP."], "caution": "The crystal's structure or ground state is in some doubt; see the notes after the results.", "values": {"band_gap_eV": 2.99, "gap_type": "indirect", "valence_top_at": "Γ", "conduction_bottom_at": "zone-boundary point k = (0.5, 0, 0)", "least_direct_gap_eV": 3.15, "least_direct_gap_at": "near k = (0, 0.05, 0)"}, "structure": {"cell": {"a": 5.625, "b": 4.354, "c": 7.245, "beta": 108.8}, "sites": [["Pm", "2e", 0.1645, 0.25, 0.2992], ["Se", "2e", 0.719, 0.25, 0.4206], ["Cl", "2e", 0.7569, 0.25, 0.9382]], "relaxed_in": "r²SCAN+rVV10", "starting_structure": "a calculated one from the Alexandria database"}, "ground_state": {"method": "r²SCAN+rVV10", "program": "our DFT code", "energy_above_hull_meV_per_atom": 28, "band_gap_eV": 2.46, "magnetic_order_without_4f_moments": "none"}, "notes_on_the_results": {"notes": ["The remaining notes are on the crystal's structure and ground state.", "Another structure of this formula, one built by analogy with a form of LaSeCl, in space group Pnma, lies 25 meV per atom below the crystal."]}, "run_times": {"this_property": ["Our DFT code, HSE06 single point with band energies (6 atoms, 64 k-points, bands at 2 k-points): 44 s on 16 vCPUs (Intel Xeon)."]}}